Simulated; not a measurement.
{"formula": "Mg5P8", "space_group": "C2/m", "property": "refractive index and optical absorption", "method": {"name": "r²SCAN by independent particles, moved to HSE06's gap, without excitons, local fields, phonons or spin–orbit coupling", "program": "dft", "known_error": "In our tests on 54 crystals with direct gaps over 1.2 eV, it missed the refractive index measured below the gap by 3% on average, while Abbe numbers were about a quarter too high, and absorption near the edge was often only half the measured."}, "notes": ["Local fields, which are strong in a molecule or a molecular ion, would lower the index most along its bonds, and can halve the birefringence.", "The onsets share the error of HSE06's gap. In our tests on 150 semiconductors to which it gave 1 to 4 eV, HSE06 missed the measured gap by 0.3 eV on average, and was up to about 1 eV too narrow in ionic ones.", "Coordinates of k are in the reciprocal axes of the conventional cell."], "caution": "Some of these results are doubtful; see the notes after them.", "structure": {"cell": {"a": 6.421, "b": 11.102, "c": 7.023, "beta": 107.72}, "sites": [["Mg", "2a", 0, 0, 0], ["Mg", "4g", 0, 0.331, 0], ["Mg", "4h", 0, 0.1666, 0.5], ["P", "4i", 0.2576, 0, 0.7447], ["P", "4i", 0.4461, 0, 0.3322], ["P", "8j", 0.2418, 0.3386, 0.7467]], "relaxed_in": "r²SCAN", "starting_structure": "a guess, made by putting other elements into another crystal's structure, and relaxing or resizing it with learned potentials"}, "values": {"refractive_index_at_long_wavelengths": 3.2, "electronic_permittivity": 10.3, "refractive_index_at_589_nm": 3.75, "refractive_index_at_589_nm_by_polarisation": {"nearly perpendicular to the ab plane": 3.56, "along b": 3.83, "at 5° from a": 3.86}, "birefringence_at_long_wavelengths": 0.23, "birefringence_at_589_nm": 0.306, "abbe_number": null, "onset_of_direct_absorption_at_1_per_μm_eV": 2.13, "onset_above_band_gap_eV": 0.97, "onset_of_direct_absorption_at_10_per_μm_eV": 2.57, "direct_absorption_at_589_nm_per_μm": 0.84, "efficiency_of_an_ideal_solar_cell_0.5_μm_thick_by_direct_absorption_percent": 11.2}, "ground_state": {"method": "r²SCAN", "program": "dft", "energy_above_hull_meV_per_atom": 77, "magnetic_order": "none"}, "notes_on_the_results": {"notes": ["Every transition is moved up by 0.32 eV, which makes the least direct gap 1.35 eV, as in HSE06. The band gap in HSE06 is 1.16 eV, and without phonons nothing is absorbed between the two.", "The transition across r²SCAN's least direct gap, at a point near k = (0.31, 1, −0.05), is forbidden or nearly so: its Kane energy 2|p|²/m is under 0.01 eV. The first transition at that point whose mean Kane energy is 1 eV or more lies 1.14 eV higher.", "Direct absorption that is under 1 per μm, but can still matter in a thick piece, begins at the least direct gap of 1.35 eV.", "Some polarisation reaches 1 per μm at 2.08 eV, and at 2.17 eV all of them do, a spread of 0.10 eV. The first polarisation lies at 50° from a and the last at 26° from a, 76° apart.", "Up to 8 eV, the mean ε₂, smoothed by 0.1 eV, has a peak of 19 at 4.2 eV.", "Light of 589 nm lies above the direct gap, so the index there is the real part of a complex one, which we haven't tested and which can change fast with the wavelength. The mean index rises by 0.5576 from 656 to 486 nm, for an Abbe number of 4.9, which doesn't count, since the crystal absorbs at or near those wavelengths.", "Sunlight (AM1.5G) offers 41.9 mA/cm² above the band gap of 1.16 eV, of which a film 500 nm thick on a mirror, with no reflection at its front, absorbs 14.5 by direct transitions. With only the radiative loss of a perfect absorber with that gap, a film's efficiency would be 11.2%.", "The remaining notes are on the crystal's structure and ground state.", "At its size, the gap in r²SCAN is typically 20 to 40% too narrow, by our tests, and can be under half the real one."]}, "run_times": {"this_property": ["HSE06 single point with band energies (13 atoms, 63 k-points, bands at 9 k-points): 18 s on 16 vCPUs (AMD EPYC).", "r²SCAN single point with independent-particle optics (13 atoms, 180 k-points, 93 bands, k·p interpolation between the k-points): 62 s on 4 vCPUs (AMD EPYC).", "r²SCAN single point with independent-particle optics (13 atoms, 180 k-points, 1 k-point for the optics, 19 empty bands): 25 s on 4 vCPUs (AMD EPYC).", "Together these used 11 vCPU-minutes."]}}